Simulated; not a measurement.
{"formula": "NaHF2", "space_group": "Pnnm", "property": "lattice thermal conductivity", "of": {"temperature_K": 600}, "method": {"name": "the phonons' Boltzmann equation with three-phonon, four-phonon and isotope scattering, and wave-like tunnelling between branches, on forces from r²SCAN", "program": "The DFT code, phono3py 4.13 and FourPhonon 1.3, with our own scripts for the force constants", "known_error": "In our tests near 300 K, some in PBEsol, crystals that were too anharmonic for this method or had imaginary modes came out at 0.3 to 4 times the measured value."}, "notes": ["The crystal is taken as perfectly ordered, and any mixing of its elements on one kind of site, as in a solid solution, would usually lower the conductivity, and greatly if their masses differ widely.", "Wavevectors q are in the reciprocal axes of the conventional cell.", "The remaining notes are on the crystal's structure and ground state.", "The gap of a halide in r²SCAN is typically 25 to 35% too narrow, by our tests."], "caution": "Some of these results are doubtful; see the notes after them.", "structure": {"cell": {"a": 4.689, "b": 5.495, "c": 3.378}, "sites": [["Na", "2a", 0, 0, 0], ["H", "2c", 0, 0.5, 0], ["F", "4g", 0.1989, 0.3819, 0]], "relaxed_in": "r²SCAN", "starting_structure": "a calculated one from the Materials Cloud three-dimensional crystals database, as copied in the data set Massive Atomic Diversity"}, "values": {"conductivity_W_per_m_K": null}, "ground_state": {"method": "r²SCAN", "program": "dft", "energy_above_hull_meV_per_atom": 0, "magnetic_order": "none"}, "notes_on_the_results": {"notes": ["The conductivity isn't settled, since in displacements as large as thermal motion's at 600 K the cubic forces are 36.7% of the harmonic ones, and we trust force constants of the lattice at rest only up to 30%. The fitted force constants give no imaginary phonon.", "The calculation gives its phonons a mean width of 13.3% of their frequencies, which is too wide for the method, whose limit is 8%. That width may be the method's error, since the crystal has stiff bonds, with phonons up to 1978 cm⁻¹, and where such bonds swing, as in a molecular ion, this method can overstate four-phonon scattering. Without four-phonon scattering, whose calculated rates are unsure once they are so high, the mean width would be 2.5%. The solution itself came to 2.06 W/(m K), as a mean over directions. That and the figures below may be far off, and count as no values. In our tests, crystals that were too anharmonic mostly came out at 0.4 to 0.9 times their measured conductivities, but CuI at 4 times. The force constants were fitted to the forces in 140 randomly displaced supercells, with Born charges found by perturbation theory with r²SCAN.", "By direction, the solution came to 1.87 W/(m K) along a, 1.95 along b and 2.37 along c.", "The heat capacity is 3.18 MJ/(m³ K). In displacements as large as classical thermal motion's, the cubic forces are 37% of the harmonic ones. The strongest bonds set that figure, which says little of a loosely held atom. Over all the modes, most of which carry little heat, the phonons' widths are on average 13.3% of their frequencies, and would be 2.5% without four-phonon scattering. Four-phonon collisions make 42% of the scattering of those that carry the heat.", "Half of the heat is carried by phonons below 78 cm⁻¹, and nine tenths below 164, in a spectrum that reaches 1978 and whose widest gap runs from 653 to 1199. Half is carried by free paths of over 3.3 nm, in modes that hold 3.3% of the heat capacity. Half is carried by phonons that are faster than 2.4 km/s, and half by those that live longer than 1.3 ps. These medians follow whichever modes still carry the heat, so more scattering can raise them.", "By frequency, in steps of 25 cm⁻¹ from zero, the shares of the heat are 6, 23, 18, 20, 14, 8, 3, 3 and 2%, with 4% above 225. By branch, counted from the lowest at each wavevector, the first 6 carry 23, 23, 22, 10, 7 and 3%, and the other 18 together 11%.", "These are the 8 modes with the largest shares of the heat on this mesh of 1,287 wavevectors, each with its number of equivalent wavevectors, its frequency, speed and lifetime, and their joint share: branch 3 at q = (0, 0, 1/13), ×2, 35 cm⁻¹, 4.5 km/s, 9.8 ps, 2.0%; branch 3 at q = (1/11, 0, 0), ×2, 33 cm⁻¹, 5.1 km/s, 9.6 ps, 2.0%; branch 3 at q = (1/11, 1/9, 1/13), ×8, 58 cm⁻¹, 4.7 km/s, 2.6 ps, 1.6%; branch 3 at q = (0, 1/9, 1/13), ×4, 45 cm⁻¹, 4.4 km/s, 4.7 ps, 1.5%; branch 2 at q = (1/11, 0, 1/13), ×4, 25 cm⁻¹, 2.4 km/s, 16 ps, 1.4%; branch 3 at q = (1/11, 1/9, 0), ×4, 50 cm⁻¹, 5.2 km/s, 3.3 ps, 1.3%; branch 3 at q = (0, 1/9, 0), ×2, 36 cm⁻¹, 5.3 km/s, 5.3 ps, 1.2%; branch 1 at q = (1/11, 1/9, 1/13), ×8, 28 cm⁻¹, 2.4 km/s, 8.1 ps, 1.2%. The modes nearest Γ also stand for the longer waves that the mesh misses, so their shares, and those of the lowest frequencies, depend on the mesh. The four-phonon rates are sampled at random, so the lifetime and share of a mode that is scattered mostly that way can be far off.", "It would be 105% higher without four-phonon scattering, the same with one isotope of each element, and 1% lower by relaxation times, which treat every collision as resisting the flow. The rise without four-phonon scattering is more than those collisions' share suggests, partly since it rests on modes with little other scattering, which are sampled coarsely. Tunnelling between modes gives 24% of it, or 0.50 W/(m K), which is left out of the shares of the heat above. Our own correction for the longest sound waves, which phono3py's mesh samples poorly, gives 6% of the conductivity. In grains of 100 nm, whose walls scatter every phonon, it is 1.94 W/(m K), or 94% as much. That includes 0.50 W/(m K) of tunnelling, which was calculated again with the walls' scattering added to the modes' widths. Of the heat in those grains, tunnelling aside, half is carried below 81 cm⁻¹ and nine tenths below 170, and the lowest three branches carry 66%. With tunnelling, the conductivity within such a grain is 1.75 W/(m K) along a, 1.85 along b and 2.22 along c. Tunnelling isn't calculated again for the mean values without four-phonon scattering and with one isotope of each element, but is held at 0.50 W/(m K).", "By the fitted force constants, the lowest optical mode at Γ is 75 cm⁻¹, moving the atoms mostly along c, with 57% of its kinetic energy on F and 41% on Na; and the lowest mode of the waves that double the cell, at q = (0, 1/2, 0), is 52 cm⁻¹, moving the atoms mostly along c, with 60% of its kinetic energy on F and 38% on Na. A mode can be low because its atoms are heavy, so these shares needn't show which atom is held most loosely.", "At 600 K its phonons are strongly damped. Heat then also shifts their frequencies, which is left out, and can change the value by a third or more. The widths and the four-phonon share may be too high, and the conductivity too low, since the crystal has stiff bonds, with phonons up to 1978 cm⁻¹, and where such bonds swing, as in a molecular ion, this method can overstate four-phonon scattering. Hydrogen's zero-point motion is large, and its effect on the force constants is left out. In our test, r²SCAN gave LiH 1.5 times its measured conductivity, and NaH 3 times a pressed pellet's.", "A separate calculation of its harmonic spectrum, by frozen waves, found no imaginary mode at its own wavevectors."]}, "run_times": {"this_property": ["Drawing of randomly displaced supercells: 1 s on 4 vCPUs (Intel Xeon).", "r²SCAN single point, 144 runs: from 4 s (24 atoms, 12 k-points) to 13 s (40 atoms, 16 k-points) on 4 vCPUs (AMD EPYC), summing to 20 min.", "r²SCAN DFPT permittivity and Born charges with their ground state (8 atoms, 120 k-points, further k-points of its own for the field's response): 14 s on 4 vCPUs (AMD EPYC).", "phono3py and FourPhonon, phonon Boltzmann transport with three-phonon scattering and randomly sampled four-phonon processes, after a fit of force constants to given forces (8 atoms, 1,287 three-phonon q-points): 4.4 min on 16 vCPUs (AMD EPYC).", "Together these used 2.5 vCPU-hours."]}}